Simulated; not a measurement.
{"formula": "Cs2SrV4O12", "space_group": "P4/mmm", "property": "Seebeck coefficient against doping and temperature", "of": {"carriers": "holes"}, "method": {"name": "Boltzmann equation at a constant relaxation time, on HSE06's bands with spin–orbit coupling, as our own script fitted them to its levels and r²SCAN's", "program": "The DFT code and BoltzTraP2 26.3.1", "known_error": "In our only tests with gaps over 1 eV in r²SCAN, on three oxides and TiCoSb, whose gaps reach 2.2 eV, it fell short of all 14 measured coefficients, typically by a third."}, "notes": ["BoltzTraP2 interpolated the bands from 24 k-points that symmetry leaves distinct, and misses further points near the edges by about 3 meV.", "Each mass is that of one parabolic band with as many holes and the same conductivity or Seebeck coefficient.", "The values without an axis are for grains of all orientations side by side.", "While one sign of carrier conducts, the coefficient depends on how the relaxation time changes with energy, and not on its length. The second set of values has scattering in proportion to the density of states, which in doped crystals missed measurements by more, nearly always falling short, and sometimes had the wrong sign.", "Doping only moves the Fermi level in the static crystal's bands, which is crude at 10²¹ per cm³. Phonon drag and polarons are left out, and whether the crystal can be so doped or so heated isn't calculated.", "The remaining notes are on the crystal's structure and ground state.", "In a chromate or an alkali metal's vanadate, the gap in r²SCAN can be too wide, as four were by 15 to 23% in our tests."], "caution": "Some of these results are doubtful; see the notes after them.", "structure": {"cell": {"a": 7.922, "c": 5.612}, "sites": [["Cs", "2e", 0, 0.5, 0.5], ["Sr", "1b", 0, 0, 0.5], ["V", "4j", 0.2773, 0.2773, 0], ["O", "4n", 0.2371, 0.5, 0], ["O", "8r", 0.1938, 0.1938, 0.2402]], "relaxed_in": "r²SCAN", "starting_structure": "a measured one from the Crystallography Open Database"}, "values": {"net_doping_per_cm3": [1e+18, 1e+19, 1e+20, 1e+21], "seebeck_coefficient_microvolt_per_K": {"300 K": [652, 454, 261, 87], "600 K": [739, 541, 344, 161], "900 K": [794, 596, 398, 209]}, "seebeck_coefficient_with_scattering_by_density_of_states_microvolt_per_K": {"300 K": [594, 397, 211, 70], "600 K": [690, 492, 296, 112], "900 K": [739, 541, 343, 154]}, "seebeck_coefficient_by_axis_microvolt_per_K": {"a": {"300 K": [648, 450, 257, 88], "600 K": [747, 549, 353, 176], "900 K": [814, 616, 419, 233]}, "c": {"300 K": [656, 458, 264, 86], "600 K": [731, 532, 335, 144], "900 K": [770, 572, 374, 179]}}, "conductivity_over_relaxation_time_1e18_per_ohm_m_s": {"300 K": [0.0084, 0.083, 0.82, 7.3], "600 K": [0.0073, 0.073, 0.72, 6.7], "900 K": [0.0065, 0.065, 0.65, 6.1]}, "conductivity_over_relaxation_time_by_axis_1e18_per_ohm_m_s": {"a": {"300 K": [0.0063, 0.063, 0.61, 5.3], "600 K": [0.0055, 0.055, 0.55, 5.2], "900 K": [0.0053, 0.053, 0.53, 5.2]}, "c": {"300 K": [0.013, 0.12, 1.2, 11], "600 K": [0.011, 0.11, 1.1, 9.8], "900 K": [0.009, 0.09, 0.89, 8.1]}}, "fermi_level_below_the_valence_band_top_eV": {"300 K": [-0.13, -0.07, -0.01, 0.09], "600 K": [-0.32, -0.2, -0.08, 0.07], "900 K": [-0.53, -0.35, -0.17, 0.03]}, "conductivity_mass_in_electron_masses": {"300 K": [3.4, 3.4, 3.4, 3.9], "600 K": [3.9, 3.9, 3.9, 4.2], "900 K": [4.3, 4.3, 4.3, 4.6]}, "seebeck_mass_in_electron_masses": {"300 K": [3.4, 3.4, 3.4, 3.1], "600 K": [3.4, 3.4, 3.4, 3.4], "900 K": [3.4, 3.4, 3.4, 3.5]}, "highest_power_factor_over_relaxation_time_1e10_W_per_m_K2_s": {"300 K": 7.3, "600 K": 17, "900 K": 27}, "doping_at_that_power_factor_per_cm3": {"300 K": 4e+20, "600 K": 1e+21, "900 K": 1e+21}, "seebeck_coefficient_at_that_power_factor_microvolt_per_K": {"300 K": 158, "600 K": 161, "900 K": 209}, "gap_of_these_bands_eV": 4.22}, "ground_state": {"method": "r²SCAN", "program": "dft", "energy_above_hull_meV_per_atom": 0, "magnetic_order": "none"}, "notes_on_the_results": {"notes": ["The bands are r²SCAN's, corrected by a fit to HSE06's own levels at 29 k-points. Near the edges the fit misses a point that is left out of it by about 5 meV, on average.", "The bands have a gap of 4.22 eV, against a gap of 3.07 eV in r²SCAN with spin–orbit coupling.", "Within 0.3 eV of their top, the valence bands have maxima at M (one valley), at M (one valley, 0.18 eV lower) and at X (2 valleys, 0.19 eV lower). Valleys with a barrier of under 15 meV between them count as one.", "The highest power factor is sought among the dopings of 10¹⁷ to 10²¹ per cm³ that give the coefficient the carriers' own sign, and leave the Fermi level within 0.5 eV of the gap. At 600 and 900 K it is still rising at one of those limits."]}, "run_times": {"this_property": ["r²SCAN+SOC single point with band energies, 3 runs (19 atoms, 24 k-points): from 14 s (bands at 6 k-points) to 20 s (bands at 20 k-points) on 16 vCPUs (AMD EPYC), summing to 54 s.", "Gaussian-process model of a hybrid's correction to the bands, 3 runs: 1 to 2 s each on 4 vCPUs (AMD EPYC), summing to 4 s.", "HSE06+SOC single point with band energies, 4 runs (19 atoms, 3×3×3 k-mesh, light settings): from 60 s to 72 s (both of those: bands at 6 k-points) on 32 vCPUs (AMD EPYC), summing to 4.5 min.", "BoltzTraP2, band interpolation and Boltzmann transport (19 atoms, 17 bands, 24 irreducible k-points): 5 s on 4 vCPUs (AMD EPYC).", "BoltzTraP2, band interpolation and search for valleys (19 atoms, 17 bands, 24 irreducible k-points): 2 s on 4 vCPUs (AMD EPYC).", "Together these used 2.6 vCPU-hours."]}}